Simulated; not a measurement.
{"series": "Binding of C₂H₃O₂⁻, to give Fe(II) with n × acetate, at a net charge of +2 − n", "what_changes": "the number of ligands, n", "about": "These values are gathered from the members' own records, and the series may have further members that aren't given here. A pair of members is compared in the methods that have both. The methods disagree on it if two put it in opposite orders, each by more than any stated margin, and it's otherwise too close to tell if one is within that margin. Signs are counted likewise. A percentage is null where the mean size is within the margin. Agreement between methods doesn't show that they're right.", "quantities": [{"quantity": "log₁₀ K of binding, with 12 outer waters", "methods_and_checks": ["Single points in def2-TZVPD and SMD water, with any CCSD(T) in a local approximation (DLPNO) and near its basis limit, on B3LYP-D4's structures and vibrations of the lowest forms that a learned potential proposed, at 25 °C. Any CCSD(T) has ωB97M-V's outer waters. All methods share their arrangements, which scatter by about 6 kJ/mol a solute, so small differences between members may be chance. Against 553 binding constants that were measured, or follow from measured constants, ωB97M-V's values with 12 outer waters were 2.5 powers of ten off on average (50% of their mean size), with a mean error of +1.8. The other methods' average misses were: PBE0-D3(BJ) 3.3, r²SCAN-D4 2.9, CCSD(T) 2.5 (on 131). Between like-charged cases that differ only in the ion or the ligand, the 2741 changes were off by 67% of their measured mean size, and 92% of the 1754 of a power of ten or more had the right sign. Within one oxidation state, the 2708 changes were off by 67% of their measured mean size, and 92% of the 1736 of a power of ten or more had the right sign. The check of ωB97M-V, whose marks were 2 powers of ten, 50% and 85%, was missed."], "members": [{"member": "n = 1", "note": "[Fe(H₂O)₆]²⁺ + C₂H₃O₂⁻ ⇌ [Fe(C₂H₃O₂)(H₂O)₅]⁺ + H₂O.", "ωB97M-V": 2.7, "PBE0-D3(BJ)": 3.3, "r²SCAN-D4": 2.9}, {"member": "n = 2", "note": "[Fe(C₂H₃O₂)(H₂O)₅]⁺ + C₂H₃O₂⁻ ⇌ [Fe(C₂H₃O₂)₂(H₂O)₄] + H₂O.", "ωB97M-V": -0.4, "PBE0-D3(BJ)": 0.2, "r²SCAN-D4": 0.3}], "agreement": {"margin": 0.5, "all methods": {"on_each_member's_sign": {"agree": 1, "disagree": 0, "too_close_to_tell": 1}, "on_each_pair's_order": {"agree": 1, "disagree": 0}}, "PBE0-D3(BJ) against ωB97M-V": {"on_each_member's_sign": {"agree": 1, "disagree": 0, "too_close_to_tell": 1}, "on_each_pair's_order": {"agree": 1, "disagree": 0}, "mean_difference": 0.6, "mean_absolute_difference_as_percent_of_the_mean_size": 38.7, "mean_absolute_difference_in_changes_between_members_as_percent_of_their_mean_size": 0.0}, "r²SCAN-D4 against ωB97M-V": {"on_each_member's_sign": {"agree": 1, "disagree": 0, "too_close_to_tell": 1}, "on_each_pair's_order": {"agree": 1, "disagree": 0}, "mean_difference": 0.45, "mean_absolute_difference_as_percent_of_the_mean_size": 29.0, "mean_absolute_difference_in_changes_between_members_as_percent_of_their_mean_size": 16.1}}}, {"quantity": "log₁₀ K of binding, with no outer waters", "methods_and_checks": ["Single points in def2-TZVPD and SMD water, with any CCSD(T) in a local approximation (DLPNO) and near its basis limit, on B3LYP-D4's structures and vibrations of the lowest forms that a learned potential proposed, at 25 °C. Each species' form was chosen by ωB97M-V, allowing for outer waters, and so needn't be its lowest without them, or in another method. Against 553 binding constants that were measured, or follow from measured constants, ωB97M-V's values with no outer waters were 9.3 powers of ten off on average (185% of their mean size), with a mean error of +9.3. The other methods' average misses were: PBE0-D3(BJ) 10.0, r²SCAN-D4 10.1, LC-ωPBE-D3(BJ) 10.4, CCSD(T) 9.1 (on 188). Between like-charged cases that differ only in the ion or the ligand, the 2741 changes were off by 121% of their measured mean size, and 93% of the 1754 of a power of ten or more had the right sign. Within one oxidation state, the 2708 changes were off by 120% of their measured mean size, and 93% of the 1736 of a power of ten or more had the right sign. The check of ωB97M-V, whose marks were 2 powers of ten, 50% and 85%, was missed."], "members": [{"member": "n = 1", "note": "[Fe(H₂O)₆]²⁺ + C₂H₃O₂⁻ ⇌ [Fe(C₂H₃O₂)(H₂O)₅]⁺ + H₂O.", "ωB97M-V": 7.1, "PBE0-D3(BJ)": 7.5, "r²SCAN-D4": 8.2, "LC-ωPBE-D3(BJ)": 7.0}, {"member": "n = 2", "note": "[Fe(C₂H₃O₂)(H₂O)₅]⁺ + C₂H₃O₂⁻ ⇌ [Fe(C₂H₃O₂)₂(H₂O)₄] + H₂O.", "ωB97M-V": 5.3, "PBE0-D3(BJ)": 5.7, "r²SCAN-D4": 6.4, "LC-ωPBE-D3(BJ)": 5.3}], "agreement": {"margin": 0.5, "all methods": {"on_each_member's_sign": {"agree": 2, "disagree": 0}, "on_each_pair's_order": {"agree": 1, "disagree": 0}}, "PBE0-D3(BJ) against ωB97M-V": {"on_each_member's_sign": {"agree": 2, "disagree": 0}, "on_each_pair's_order": {"agree": 1, "disagree": 0}, "mean_difference": 0.4, "mean_absolute_difference_as_percent_of_the_mean_size": 6.5, "mean_absolute_difference_in_changes_between_members_as_percent_of_their_mean_size": 0.0}, "r²SCAN-D4 against ωB97M-V": {"on_each_member's_sign": {"agree": 2, "disagree": 0}, "on_each_pair's_order": {"agree": 1, "disagree": 0}, "mean_difference": 1.1, "mean_absolute_difference_as_percent_of_the_mean_size": 17.7, "mean_absolute_difference_in_changes_between_members_as_percent_of_their_mean_size": 0.0}, "LC-ωPBE-D3(BJ) against ωB97M-V": {"on_each_member's_sign": {"agree": 2, "disagree": 0}, "on_each_pair's_order": {"agree": 1, "disagree": 0}, "mean_difference": -0.05, "mean_absolute_difference_as_percent_of_the_mean_size": 0.8, "mean_absolute_difference_in_changes_between_members_as_percent_of_their_mean_size": 5.6}}}, {"quantity": "the product's shortest bond from the centre to that ligand, in Å", "methods_and_checks": ["B3LYP-D4 in C-PCM water, with no outer waters. Each species' form was chosen by ωB97M-V, allowing for outer waters, and so needn't be its lowest without them, or in another method."], "members": [{"member": "n = 1", "note": "In [Fe(C₂H₃O₂)(H₂O)₅]⁺.", "B3LYP-D4": 2.043}, {"member": "n = 2", "note": "In [Fe(C₂H₃O₂)₂(H₂O)₄].", "B3LYP-D4": 2.071}]}]}